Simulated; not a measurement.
{"formula": "HfPdSi", "space_group": "Pnma", "property": "orbital make-up of the electronic states", "method": {"name": "r²SCAN, with Löwdin's projections of the states", "program": "our DFT code", "known_error": "In our tests on 61 crystals, our DFT code and VASP agreed within 0.05 eV on a centre and 1 point on a share nine times in ten, but another choice of orbitals often changes a share by 10 to 60% of itself, and typically moves a centre by 0.1 eV, or by 0.3 for an early metal's d and 0.7 for a metal's p."}, "notes": ["Our DFT code projects the states on free atoms' orbitals, made orthogonal by Löwdin's method, and our own script averages over energy, so counts and shares are approximate.", "A shell's centre is the mean energy of the middle 80% of its filled states, over all its element's atoms, and its marks are the means around their 10% and 90% points. Its count includes its share of the bonds, so a formally empty shell has one too.", "Energies are from the Fermi level, and states are counted down to −12 eV, or −17 for Hf 5d and Si 3p. A shell may have gaps between its marks, so its centre is a mean and needn't be a level. Weight in a distant band can pull a mark far out, and the centre too.", "Densities of states are of both spins, and are converged to about 5%, except beside narrow peaks and in dips. Those at the Fermi level are averaged over about 0.1 eV, so beside a steep edge they take in its tail.", "The rest of the states lies in shells that aren't named, such as most elements' outer s, or in no orbital, as between the atoms. Most metals' empty p shells aren't projected on, so their neighbours' counts and shares take in part of that weight.", "These states are calculated without spin–orbit coupling, which would split Hf 5d."], "caution": "The crystal's structure or ground state is in some doubt; see the notes after the results.", "structure": {"cell": {"a": 6.572, "b": 3.869, "c": 7.563}, "sites": [["Hf", "4c", 0.0274, 0.25, 0.1792], ["Pd", "4c", 0.1425, 0.25, 0.5621], ["Si", "4c", 0.2587, 0.25, 0.876]], "relaxed_in": "r²SCAN", "starting_structure": "a measured one from the Crystallography Open Database"}, "values": {"filled_shells": {"Hf 5d": {"electrons_per_atom": 3.1, "centre_eV": -2.67, "lower_mark_eV": -7.1, "upper_mark_eV": -0.6}, "Pd 4d": {"electrons_per_atom": 9.2, "centre_eV": -4.21, "lower_mark_eV": -5.9, "upper_mark_eV": -2.2}, "Si 3p": {"electrons_per_atom": 3.1, "centre_eV": -3.61, "lower_mark_eV": -6.2, "upper_mark_eV": -0.9}}, "states_at_the_fermi_level_per_eV_per_atom": 0.058, "mean_states_per_eV_per_atom_in_ranges_from_the_fermi_level": {"−1.5 to 0 eV": 0.53, "−0.3 to 0 eV": 0.19, "0 to 0.3 eV": 0.063, "0 to 1.5 eV": 0.41}, "shares_at_the_fermi_level_percent": {"Hf 5d": 60, "Pd 4d": 18, "Si 3p": 16, "the rest": 6}, "states_at_the_fermi_level_per_eV_per_atom_of_its_element": {"Hf 5d": 0.1, "Pd 4d": 0.031, "Si 3p": 0.027}}, "ground_state": {"method": "r²SCAN", "program": "our DFT code", "energy_above_hull_meV_per_atom": 0, "magnetic_order": "none"}, "notes_on_the_results": {"notes": ["Within 1.5 eV of the Fermi level the density of states, per eV and atom and averaged over about 0.1 eV, is highest (0.95) at −0.85 eV. Within 1.5 eV of the Fermi level it is lowest (0.041) at +0.05 eV.", "The remaining notes are on the crystal's structure and ground state.", "Learned potentials relaxed some other structures of this formula and put them higher, and DFT didn't calculate them, so one may still be lower."]}, "run_times": {"this_property": ["Our DFT code, r²SCAN single point with density of states (12 atoms, 270 k-points, 1,530-point k-mesh for the density of states): 30 s on 16 vCPUs (AMD EPYC)."]}}